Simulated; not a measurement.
{"formula": "TiNb2Ga4", "space_group": "I4/mmm", "property": "plasma frequency and Fermi velocity", "method": {"name": "r²SCAN", "program": "The DFT code and BoltzTraP2 26.3.1", "known_error": "In our tests on 28 metals, its plasma frequencies missed the measured ones by 13% in the median and were mostly too high, most of all in the magnets Fe and FeSn, at 1.7 and 2.6 times the measured."}, "notes": ["BoltzTraP2 interpolated the bands from 2844 irreducible k-points. The sums over the Fermi surface are at 300 K, without spin–orbit coupling. The plasma frequency is Drude's, unscreened. All electrons are taken to have one mean free path λ, which isn't calculated. Correlations that make electrons heavier are left out."], "structure": {"cell": {"a": 6.489, "c": 5.53}, "sites": [["Ti", "2a", 0, 0, 0], ["Nb", "4d", 0, 0.5, 0.25], ["Ga", "8h", 0.2991, 0.2991, 0]], "relaxed_in": "r²SCAN", "starting_structure": "a calculated one from the Alexandria database"}, "values": {"plasma_frequency_eV": 2.2, "rms_fermi_velocity_1e5_m_per_s": 3.85, "resistivity_times_mean_free_path_1e-16_ohm_m2": 41.7, "lowest_plasma_frequency_eV": 2.15, "highest_plasma_frequency_eV": 2.3, "resistivity_times_mean_free_path_along_best_axis_1e-16_ohm_m2": 38.0, "resistivity_times_mean_free_path_along_worst_axis_1e-16_ohm_m2": 43.8}, "ground_state": {"method": "r²SCAN", "program": "dft", "energy_above_hull_meV_per_atom": 88, "magnetic_order": "none"}, "notes_on_the_results": {"notes": ["The plasma frequency is 2.15 eV in the ab plane and 2.30 along c, with a root mean square of 2.20. On their own k-mesh, these sums have 0.21 states per eV and atom at the Fermi level.", "The resistivity times λ is 43.8 × 10⁻¹⁶ Ω m² in the ab plane and 38.0 along c, with a harmonic mean of 41.7."]}, "run_times": {"this_property": ["r²SCAN single point with band energies, 2 runs (7 atoms, 360 k-points): 10 s (bands at 75 k-points) and 17 s (bands at 163 k-points) on 4 vCPUs.", "r²SCAN single point with band energies, 8 runs (7 atoms, 360 k-points): from 8 s (bands at 320 k-points) to 30 s (bands at 1,063 k-points) on 16 vCPUs, summing to 2.1 min.", "BoltzTraP2, band interpolation and Boltzmann transport, 5 runs (7 atoms): from 4 s (4 bands, 75 irreducible k-points) to 82 s (6 bands, 2,844 irreducible k-points) on 4 vCPUs (AMD EPYC), summing to 1.8 min.", "Together these used 43 vCPU-minutes."]}}